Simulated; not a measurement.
{"formula": "LiCdP", "space_group": "F-43m", "property": "the band gap in LAK, TASK, mTASK or HLE17, semilocal stand-ins for a hybrid", "method": {"name": "a meta-GGA made for gaps, starting from the crystal as relaxed in r²SCAN", "program": "VASP 6.6.1", "settings": {"functional": "mTASK"}, "run_in": "mTASK", "in_general": "Each meta-GGA is self-consistent on the ground state's structure and magnetic order, without spin–orbit coupling. Against measured gaps, our mean signed errors for s–p semiconductors and for insulators over 4.5 eV were: TASK +0.1 and −0.5 eV, mTASK +0.4 and +0.5, LAK −0.2 and −2.4, HLE17 −0.3 and −1.7, and r²SCAN −0.6 and −2.5. All were low for oxides with empty d shells, and TASK averaged −0.7 in oxides and fluorides. VASP gives the levels, and our own scripts find the band edges. Any check in GPAW calls Libxc through a wrapper of our own for LAK and HLE17, and makes some of its PAW files afresh."}, "values": {"band_gap_in_mTASK_in_eV": 2.07, "excess_of_the_least_direct_gap_over_the_band_gap_in_mTASK_in_eV": 0}, "structure": {"cell": {"a": 6.092}, "sites": [["Li", "4a", 0, 0, 0], ["Cd", "4b", 0.5, 0.5, 0.5], ["P", "4c", 0.25, 0.25, 0.25]], "relaxed_in": "r²SCAN", "starting_structure": "a calculated one from the Open Quantum Materials Database"}, "notes_on_the_results": {"notes": ["Band gap in mTASK, by VASP, on the structure that r²SCAN gave: 2.07 eV, direct, at Γ.", "Band gap in r²SCAN itself, by our DFT code in the ground state: 1.11 eV, direct, at Γ."]}, "run_times": {"this_calculation": ["VASP, mTASK ground state and band-edge search (3 atoms, 6×6×6 k-mesh): 46 s on 16 vCPUs (Intel Xeon)."]}}